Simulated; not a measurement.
{"formula": "Dy5Si3B", "space_group": "P6_3/mcm", "property": "optical response and colour of a metal", "method": {"name": "r²SCAN", "program": "our DFT code", "known_error": "In our tests on 21 metals, its reflectance near 633 nm missed the measured one by 4 percentage points in the median, but by 19 to 28 in copper, TiN and AuAl₂, and in an earlier test by 38 in VN."}, "notes": ["The spectrum is that of independent particles, without local fields or spin–orbit coupling. The free electrons' damping isn't calculated, but taken as 0.1 eV. The transitions between bands are smeared by 0.1 eV, and their lifetimes, which would smooth peaks and dips, are left out.", "A reflectance is a flat surface's at normal incidence, and the colour is that of its mirror reflection in daylight. They and ε are means over polarisations. The film is free-standing and has that mean ε, and the sunlight is AM1.5G. The sphere is far smaller than the wavelength, and a value for a range is a mean over photon energy.", "The 4f electrons of Dy are held in the core, so every transition from or to them is missing.", "The lowest plasmon is taken as the first energy at which ε₁ rises through zero with an ε₂ under 2, or under 5 if that zero is sharp. The strongest peak of energy loss can lie far higher. Over 8 eV ε₁ often grazes zero, so the plasmon can be many eV wide, and another zero could have counted. Its energy hasn't been tested against measurement.", "The remaining notes are on the crystal's structure and ground state.", "Dy is calculated as trivalent, with its 4f electrons held in the core, so their moment and levels are left out. Its PAW file is pslibrary's, regenerated with an added f projector that was set by agreement with VASP."], "structure": {"cell": {"a": 8.525, "c": 6.353}, "sites": [["Dy", "4d", "1/3", "2/3", 0], ["Dy", "6g", 0.239, 0, 0.25], ["Si", "6g", 0.6003, 0, 0.25], ["B", "2b", 0, 0, 0]], "relaxed_in": "r²SCAN", "starting_structure": "a calculated one from the Materials Project"}, "values": {"unscreened_plasma_energy_of_free_electrons_eV": 2.24, "least_unscreened_plasma_energy_over_polarisations_eV": 1.7, "polarisation_of_plasmon_and_onset": "along c", "lowest_plasmon_eV": 14.84, "interband_onset_eV": null, "reflectance_percent": {"450 nm": 44, "550 nm": 44, "633 nm": 46, "650 nm": 46}, "permittivity_at_633_nm": {"ε1": 3.3, "ε2": 15}, "interband_ε2": {"0.5 eV": 39, "0.75 eV": 28, "1 eV": 25, "1.25 eV": 23, "1.5 eV": 18, "2 eV": 15, "3 eV": 12, "5 eV": 9.7}, "colour_CIELAB": {"L*": 73, "a*": 0, "b*": 1, "C*": 1}, "sunlight_absorbed_by_an_opaque_piece_percent": 50, "daylight_through_a_10_nm_film_percent": 31, "width_of_hyperbolic_range_eV": 0.0, "absorption_of_a_small_sphere_in_water_um2_per_um3": {"400 to 700 nm": 17, "700 to 1350 nm": 7.0}, "mean_interband_ε2_from_800_to_2500_nm": 25}, "ground_state": {"method": "r²SCAN", "program": "our DFT code", "energy_above_hull_meV_per_atom": 163, "magnetic_order_without_4f_moments": "none"}, "notes_on_the_results": {"notes": ["The free electrons' plasma energy is 2.24 eV (1.7 across c and 3.0 along c). The plasmon is given for light polarised along c, where the crystal conducts best. That polarisation's ε₁ first rises through zero at 0.99 eV, but with an ε₂ of 15 that is too damped to count as a plasmon. The lowest zero that is sharp, or has little loss, is the plasmon at 14.84 eV.", "Up to 8 eV, the mean ε₂ of the transitions between bands has a local peak of 10 at 5.1 eV. For light polarised along c, the ε₂ of the transitions between bands is already over 1 at 0.3 eV, the lowest energy that is looked at, so no onset is given. A clear window, in which it stays under 1 just above the plasmon, is looked for only where the plasmon lies under 5 eV.", "At 633 nm, depending on the polarisation, it reflects 43% across c and 52% along c, a contrast of 9 points.", "The absorption of a small sphere of it in water has no strong, clear peak between 0.5 and 5 eV, but rises to 43 μm² per μm³ by 5 eV. The sphere's plasmon needs ε₁ near −3.5 and a small ε₂.", "From 2.98 eV to 3.52 eV, ε₁ is negative for one polarisation and positive for another, and that is the widest of several such stretches. But to count as hyperbolic it has to be larger in size than ε₂ in both, and no such range is 0.05 eV wide. Within that stretch it comes nearest at 3.32 eV, where ε is 0.63 + 9.9i across c and −1.2 + 9.4i along c."]}, "run_times": {"this_property": ["Our DFT code, r²SCAN single point with independent-particle optics (18 atoms, 175 k-points, 235 bands, k·p interpolation between the k-points): 2.3 min on 4 vCPUs (AMD EPYC)."]}}